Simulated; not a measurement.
{"material": "amorphous In₅₅Zn₃₅Al₁₀ oxide", "nominal_atomic_percent": {"Al": 4.3, "In": 23.66, "O": 56.99, "Zn": 15.05}, "how_its_cells_were_made": "The learned potential PET-MAD-S 1.6 cooled 6 melts of about 100 atoms (starting temperature 3100 to 3500 K) at 67 to 78 K/ps, with its pressure corrected to DFT's, to 45% of their starting temperature, and then to 300 K in a few ps. VASP, in r²SCAN+rVV10 without spin, then relaxed each glass's atoms and volume at 0 K. Springs kept the hot anions from pairing. So fast a quench leaves more disorder than a real glass has, and the composition may really crystallise or unmix.", "cell": "Number 1 of 6. One cell's values scatter about the glass's.", "atoms_in_the_cell": {"Al": 4, "In": 24, "O": 57, "Zn": 15}, "structure": {"method": "A learned potential's quench, last relaxed in r²SCAN+rVV10 by our DFT code.", "cubic_cell_side_angstrom": 10.874, "positions_angstrom": {"Al": [[4.05, 10.3, 0.85], [3.23, 2.06, 2.34], [2.85, 4.88, 2.54], [10.68, 8.88, 1.37]], "In": [[9.76, 4.11, 7.39], [10.7, 0.95, 7.22], [1.11, 10.67, 3.12], [8.24, 7.57, 3.1], [4.65, 3.99, 5.4], [2.45, 3.21, 7.61], [2.11, 0.96, 10.29], [8.28, 4.61, 4.3], [3.21, 1.0, 5.29], [0.44, 9.14, 8.76], [6.06, 2.8, 2.94], [3.93, 9.01, 5.43], [6.36, 8.23, 0.16], [1.37, 4.05, 10.49], [5.09, 0.85, 8.11], [2.6, 6.55, 7.29], [2.59, 7.37, 10.64], [7.17, 4.88, 9.0], [8.16, 9.77, 8.18], [9.63, 6.82, 10.51], [6.43, 6.82, 6.57], [9.0, 0.82, 2.8], [0.26, 6.3, 4.32], [0.48, 3.03, 4.45]], "O": [[8.63, 3.51, 9.08], [3.72, 7.46, 4.11], [1.37, 2.02, 6.18], [7.17, 1.23, 3.79], [8.33, 5.74, 7.29], [7.48, 4.18, 2.26], [2.26, 8.18, 8.6], [10.17, 4.63, 5.39], [7.62, 8.56, 6.6], [6.94, 6.4, 4.57], [2.52, 6.25, 1.53], [0.55, 8.22, 10.77], [4.7, 7.59, 9.86], [3.93, 10.68, 9.97], [2.66, 3.51, 1.46], [10.5, 5.06, 0.28], [5.58, 5.21, 7.66], [0.67, 3.9, 8.39], [6.69, 3.51, 5.11], [0.74, 8.49, 2.84], [7.04, 0.63, 7.22], [9.25, 2.25, 6.49], [4.21, 2.27, 6.75], [1.01, 7.17, 6.14], [3.0, 4.77, 6.35], [1.53, 4.77, 3.72], [2.59, 5.58, 9.39], [8.23, 1.28, 0.94], [4.51, 4.84, 3.3], [4.16, 2.41, 3.94], [1.22, 0.16, 8.6], [4.56, 10.55, 4.24], [9.48, 5.85, 3.0], [10.61, 10.64, 1.45], [9.71, 2.89, 3.16], [4.89, 1.96, 1.45], [10.18, 9.82, 6.86], [5.74, 10.08, 1.32], [0.55, 2.15, 0.01], [3.24, 8.81, 1.11], [2.03, 10.02, 4.99], [6.41, 7.13, 1.94], [1.83, 1.7, 3.52], [3.09, 2.71, 9.57], [2.76, 0.5, 1.49], [10.21, 0.13, 4.35], [5.6, 4.6, 10.51], [9.1, 8.14, 1.22], [7.86, 9.56, 3.5], [3.97, 10.35, 7.11], [9.61, 7.95, 8.7], [9.71, 7.83, 4.9], [9.34, 0.48, 9.0], [6.85, 9.74, 9.74], [4.47, 7.62, 6.9], [6.14, 1.8, 9.6], [7.58, 6.43, 10.38]], "Zn": [[7.91, 1.82, 8.62], [9.85, 1.14, 10.79], [9.59, 4.21, 1.73], [4.54, 5.7, 9.3], [9.35, 7.33, 6.79], [0.53, 8.98, 5.51], [4.07, 9.04, 8.59], [2.62, 7.88, 2.65], [6.16, 10.41, 3.27], [6.73, 0.47, 0.11], [6.66, 5.39, 1.05], [8.85, 9.67, 5.16], [4.78, 2.87, 10.62], [7.49, 1.72, 5.67], [5.28, 6.61, 3.44]]}}, "density": {"method": "The volume that VASP's r²SCAN+rVV10 gave after the learned potential's quench.", "known_error": "It was 4% from the measured density (root mean square) in 45 oxide glasses and dense films.", "g_per_cm3": 6.14}, "thermal_conductivity": {"method": "Calculated by the harmonic theory of Allen and Feldman, in r²SCAN+rVV10 without spin, by our plane-wave PAW DFT code. That relaxed the cell's atoms again at its volume, to 0.003 eV/Å, and found its force constants by perturbation theory, at 500 eV and Γ. They were interpolated to 4×4×4 wavevectors, with the long-ranged forces of the Born charges. A mode's diffusivity sums its couplings to the others by the heat flux, and we gave that sum's delta function a Gaussian's standard deviation of 1 meV, which is four spacings of the lower half of the modes. The modes have Bose–Einstein statistics, and the structure is frozen at every temperature. Anharmonicity, the long free paths of sound waves, any electrons' heat and a film's interfaces are left out.", "known_error": "It usually reads low, and it failed its check on films. For about 55 bulk oxide glasses at room temperature, it gave a median 0.8 of the measured value, and 0.65 to 1.1 for eight in ten. About a quarter of those were measured as diffusivities, which we multiplied by our own heat capacities. For 19 oxide and nitride films the median was 0.8 too, but that range was 0.5 to 1.6, and it predicted the changes between one laboratory's films no better than assuming none. In–Zn and In–Ga–Zn oxides read 0.45 to 0.75, and no oxide of Hf or Zr could be checked. Other temperatures are nearly unchecked, and the cold values can be much lower still, as Si₃N₄'s was at 100 K.", "at_300_k_w_per_m_k": 0.752, "along_x_y_and_z_at_300_k_w_per_m_k": [0.739, 0.777, 0.739], "by_temperature_w_per_m_k": {"100 K": 0.441, "150 K": 0.566, "200 K": 0.652, "250 K": 0.711, "300 K": 0.752, "400 K": 0.8, "500 K": 0.827, "600 K": 0.842}}, "dielectric_response": {"method": "Perturbation theory in r²SCAN+rVV10 by our DFT code, on a shifted 2×2×2 mesh, with the ions' part from the harmonic modes at Γ. One soft mode can dominate that part in a cell.", "known_error": "These weren't themselves checked against measurements. In 356 oxide cells both constants were a median 2% above those of a method in VASP, whose static constant erred by about 25% against measured oxides. That one was 1.6 to 1.8 times too high for five of nine films with much La or Zr, and only 0.4 to 0.6 of the four highest measured constants, those of Nb₂O₅, SrTa₂O₆, LaLuO₃ and a bismuth borate.", "electronic_dielectric_constant": 4.29, "static_dielectric_constant": 15.5, "mean_born_charges_e": {"Al": 2.77, "In": 3.19, "O": -2.09, "Zn": 2.12}}, "run_times": ["r²SCAN+rVV10 relaxation, perturbation theory with a field and Allen–Feldman sums in our DFT code (100 atoms): 652 s on 16 vCPUs (AMD EPYC)."]}